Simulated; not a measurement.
{"formula": "Ti5Ga3Al", "space_group": "P6_3/mcm", "property": "barrier to an atom's migration", "of": {"atom": "Ti", "mechanism": "interstitial", "path": "the easiest that leads in all three directions"}, "method": {"name": "r²SCAN in a supercell, on paths from nudged elastic bands in the learned potential PET-OMat", "program": "The DFT code, with UPET 0.3.1 and ASE 3.30 for the paths", "known_error": ""}, "notes": ["The barrier is the least energy, above the lowest form of one isolated interstitial, at which the hops that were found join into one network in three directions. The energy to make the interstitial, its binding to other defects, and zero-point motion are left out.", "The supercell has 54 atoms and repeats every 9.5 Å, with the crystal's lattice held. The interstitial is neutral, since the crystal is a metal.", "The potential's own figures and the hops' lengths come from structures that the learned potential PET-OMat relaxed and DFT didn't. The potential was trained on PBE.", "Within one search, any second potential only recalculates the energies, with no atom moved, and its figures aren't given here.", "An element's sites are numbered in the order in which the structure lists them.", "The search follows a limited number of forms and hops, and can miss a lower path.", "Fixed settings of the search for hops, unless a run says otherwise: BFGS relaxes the defect's forms to 0.015 eV/Å or for 150 steps, whichever comes first. Each hop is first relaxed halfway along, in up to 5 of the roomiest ways past the atoms in between. Only hops that may bear on a barrier, and a few more, get a band, by one of those ways. Another way gets one only if its middle lies below that band's top, so a lower way can be missed. A band starts with 5 to 9 images between its ends, and has springs of 1 eV/Å² and the improved tangent. FIRE moves it to 0.3 eV/Å or for 25 steps, and then, with its top image climbing and looser limits for the others, to 0.04 eV/Å or for 80 steps. A band that passes a resting place is split there. A top image that hasn't settled is then moved on its own, by BFGS. A hop is given up if its ends relax to other places, if over 0.12 eV/Å is left on its top image, or if an atom jumps over 2.2 Å between images. In a larger cell BFGS relaxes each form and saddle to 0.01 eV/Å or for 110 steps, with a saddle kept from moving along its unstable mode, or along its band if none is found. It counts as lost there if its fastest atom's distance to one of its 4 nearest neighbours changes by over 0.3 Å. Any band still running 120 minutes into the search is stopped, and so is any relaxation at 180 minutes.", "Fixed settings of the denser bands in PET-OMat: up to 12 hops that still have no saddle, and may decide the easiest path or the barrier that was asked for, get such bands from two starts, and keep the lower. Those have 7 to 35 images between their ends, whatever number the run has set, and springs of 5 eV/Å². FIRE moves them whole for up to 250 steps, and only then do their top images climb, by BFGS. They are given up 220 minutes into the search, and in this potential the search's other two limits on time are 180 minutes longer than usual.", "Fixed settings of DFT's correction of a hop: it takes up to 10 quasi-Newton steps, which start from the potential's force constants and move no atom over 0.2 Å. They end once the next is predicted to change the energy by under 0.02 eV, or 0.06 after the last that is allowed, and that change is added. A saddle whose first forces reach 0.15 eV/Å (rms) is also tested by a step off it, if any step is left.", "The remaining notes are on the crystal's structure and ground state.", "r²SCAN can give a metal moments that are too large, or that the real one lacks, and can choose the wrong order."], "caution": "Some of these results are doubtful; see the notes after them.", "structure": {"cell": {"a": 7.812, "c": 5.422}, "sites": [["Ti", "4d", "1/3", "2/3", 0], ["Ti", "6g", 0.2991, 0, 0.25], ["Ga", "6g", 0.6323, 0, 0.25], ["Al", "2b", 0, 0, 0]], "relaxed_in": "r²SCAN", "starting_structure": "a calculated one from the Alexandria database"}, "values": {"barrier_in_all_three_directions_eV": 0.47, "hops_calculated_in_DFT": [{"between": "form A and form A", "atoms_move_by_Å": [1.5, 1.5], "saddle_above_the_lowest_form_eV": 0.17}, {"between": "form A and form A", "atoms_move_by_Å": [1.5, 1.5], "saddle_above_the_lowest_form_eV": 0.19}, {"between": "form A and form B", "atoms_move_by_Å": [1.06, 0.89], "saddle_above_the_lowest_form_eV": 0.34}, {"between": "form A and form B", "atoms_move_by_Å": [2.05, 1.5, 1.1], "saddle_above_the_lowest_form_eV": 0.38}, {"between": "form B and form B", "only_turns_in_place": true, "atoms_move_by_Å": [1.22, 1.1], "saddle_above_the_lowest_form_eV": 0.47}, {"between": "form A and form A", "atoms_move_by_Å": [1.95, 1.95], "saddle_above_the_lowest_form_eV": 0.5}, {"between": "form A and form B", "atoms_move_by_Å": [1.69, 1.1], "saddle_above_the_lowest_form_eV": 0.5}], "energy_above_the_lowest_form_eV": {"form A": 0.0, "form B": 0.34}, "neighbours_of_the_atom_that_moves_farthest": {"at_the_limiting_saddle": "1 Ti at 2.04 Å and 3 Ga at 2.46 to 2.79 Å", "nearest_other_atom_there": "Ti at 2.61 Å"}, "by_the_learned_potential_alone": {"barrier_in_all_three_directions_without_size_correction_eV": null, "energies_along_the_limiting_hop_without_size_correction_eV": [0.21, 0.25, 0.26, 0.36, 0.34, 0.36, 0.28, 0.25, 0.22], "limiting_hop_bows_by_Å": 0.3}}, "ground_state": {"method": "r²SCAN", "program": "dft", "energy_above_hull_meV_per_atom": 43, "magnetic_order": "antiferromagnetic", "kind_of_order_is_decided_in_this_method": false}, "notes_on_the_results": {"notes": ["As the potential relaxes it in this supercell, without DFT, the interstitial can rest in several forms. Form A is at (0.07, 0.43, 0.03), with 2 Ti at 2.27 to 2.41 Å and 3 Ga at 2.40 to 2.71 Å. Form B, which is 0.21 eV higher, is a pair of Ti atoms 2.16 Å apart, in place of one on a site of Ti1.", "The barrier isn't corrected for the strain between the defect and its periodic copies, which is often worth 0.1 eV. The potential's correction, from a cell of 324 atoms (16.5 Å), wasn't applied, since not every form and saddle could be followed into that cell. With the larger cell's energies, the potential's own barrier would go from 0.36 to 0.25 eV. No elastic band was run there, and its forms and saddles were only relaxed again, so one of them may have turned into another.", "The supercell's net moment is 0.6 μB with the interstitial at rest, and 1.4 at the saddle, where the moving Ti has 0.1. Each was started from one pattern of spins, and other states of the spins or orbitals, which weren't searched, could shift the barrier. Hops that differ only in the spins of their two sites count as one, so another of them may be lower.", "On the potential's interstitial and saddle, r²SCAN found forces of 0.14 eV/Å (rms). Relaxing them in r²SCAN moved atoms by up to 0.17 Å. That took 2 steps for the interstitial and 2 steps for the saddle.", "Of 18 candidate hops, the potential has a finished band for 10. The search dropped 5 of the 18 beforehand, for lying over about 5 eV halfway or for sliding to another resting place. With no correction for the cell's size, it has the limiting hop's top at 0.36 eV. The lowest hop that this calculation left to the potential is one from form A to form A, of 1.01 Å along ⟨1 −1 0⟩, with its top at 0.05 eV. Those with no finished band include one from form A to form B, in which 2 atoms move, by 2.49 and 1.06 Å, whose roughly relaxed middle lies at 0.85 eV.", "The easiest path, which crosses the crystal along c, takes 0.34 eV, by a calculation that rests partly on structures which only the potential relaxed.", "The potential's own barrier has no value, since the interstitial's forms shift against each other by 0.22 eV between supercells of 54 and 324 atoms. Taken as they stand, its energies give 0.36 eV in this supercell. PET-OMat takes no spins as input, and learned mostly from parallel ones.", "The remaining notes are on the crystal's structure and ground state.", "The magnetic order is undecided, since the lowest states are too close to rank with confidence."]}, "run_times": {"this_property": ["The learned potential PET-OMat, relaxations and nudged elastic bands for an interstitial's hops, then single points of the smaller cell in MACE-MPA-0 (55 atoms, at least 10 paths, minima and saddles relaxed again with 325 atoms): 22 min on 16 vCPUs (AMD EPYC).", "The learned potential PET-OMat, finite-difference Hessian to precondition DFT's steps, 9 runs (55 atoms): 21 to 35 s each on 4 vCPUs, summing to 4.4 min.", "r²SCAN single point, 26 runs (55 atoms, 54 k-points, spin-polarised): 3.4 to 16 min each on 16 vCPUs, summing to 2.6 h.", "Together these used 47 vCPU-hours."]}}